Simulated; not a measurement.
{"formula": "Rh2MnAl", "space_group": "P4/mmm", "property": "electric field gradients and quadrupole couplings", "method": {"name": "r²SCAN", "program": "dft", "known_error": "In our tests on 74 crystals, none a known magnet or with a U, 83 quadrupole couplings lay typically 10% from the measured ones, but small ones can be far off, and in four salts with nearly degenerate d orbitals Fe's Mössbauer splittings were mostly 1.6 to 3 times too large."}, "notes": ["The gradients are for atoms at rest. Vzz is the tensor's principal value of largest size. A coupling is the size of eQVzz/h, for the isotope's tabulated quadrupole moment Q (Stone, IAEA, INDC(NDS)-0833, 2021).", "The gradients are those of the magnetic state, whose order, uneven filling of the orbitals or slight distortion can give a site a gradient or an asymmetry that the structure's symmetry forbids. Where it makes a site's atoms differ, the largest is given. An NQR line leaves out the hyperfine field of that order, which would split it.", "The remaining notes are on the crystal's structure and ground state.", "r²SCAN can give a metal moments that are too large, or that the real one lacks, and can choose the wrong order."], "caution": "Some of these results are doubtful; see the notes after them.", "values": {"sites": {"Rh": {"Vzz_1e21_V_per_m2": 0.58, "asymmetry": 0.8}, "Mn": {"Vzz_1e21_V_per_m2": -0.47, "asymmetry": 0.0, "isotope": "55Mn", "quadrupole_coupling_size_MHz": 3.72, "highest_NQR_line_MHz": 1.12}, "Al": {"Vzz_1e21_V_per_m2": 0.52, "asymmetry": 0.0, "Vzz_axis": "along c", "isotope": "27Al", "quadrupole_coupling_size_MHz": 1.84, "highest_NQR_line_MHz": 0.553}}}, "structure": {"cell": {"a": 4.243, "c": 3.011}, "sites": [["Rh", "2e", 0, 0.5, 0.5], ["Mn", "1a", 0, 0, 0], ["Al", "1c", 0.5, 0.5, 0]], "relaxed_in": "r²SCAN", "starting_structure": "a calculated one from the Open Quantum Materials Database"}, "ground_state": {"method": "r²SCAN", "program": "dft", "energy_above_hull_meV_per_atom": 13, "magnetic_order": "ferromagnetic"}, "notes_on_the_results": {"notes": ["By Löwdin's projections, Al's p orbital along the axis of Vzz holds 0.71 electrons, and the two across it 0.82 each on average. These counts move charge from anions to cations, so they compare only between sites with like neighbours, and to about 0.03 electron. In our tests an imbalance of under 0.2 electron followed the gradient poorly.", "At Rh and Mn, a coarser mesh of k-points may change the gradient by up to a quarter, or by 0.04 × 10²¹ V/m² where it is small.", "Where the asymmetry is near 1, Vzz's sign and axis say little.", "The remaining notes are on the crystal's structure and ground state.", "The crystal lies 13 meV per atom above another structure of this formula, one from the Materials Project in space group Fm-3m."]}, "run_times": {"this_property": ["r²SCAN single point with electric field gradients, 2 runs (4 atoms, spin-polarised): 41 s (7,056 k-points) and 56 s (17,576 k-points) on 16 vCPUs (AMD EPYC).", "r²SCAN single point (4 atoms, 3,840 k-points, spin-polarised): 63 s on 4 vCPUs (AMD EPYC).", "Together these used 30 vCPU-minutes."]}}